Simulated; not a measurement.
{"formula": "V3O5F", "space_group": "P2/m", "property": "electric field gradients and quadrupole couplings", "method": {"name": "r²SCAN+U (U = 1 eV on V)", "program": "dft", "known_error": "In our tests on 74 crystals, none a known magnet or with a U, 83 quadrupole couplings lay typically 10% from the measured ones, but small ones can be far off, and in four salts with nearly degenerate d orbitals Fe's Mössbauer splittings were mostly 1.6 to 3 times too large."}, "notes": ["The gradients are for atoms at rest. Vzz is the tensor's principal value of largest size. A coupling is the size of eQVzz/h, for the isotope's tabulated quadrupole moment Q (Stone, IAEA, INDC(NDS)-0833, 2021). A site's number counts its element's sites in the structure's order.", "The gradients are those of the magnetic state, whose order, uneven filling of the orbitals or slight distortion can give a site a gradient or an asymmetry that the structure's symmetry forbids. Where it makes a site's atoms differ, the largest is given. An NQR line leaves out the hyperfine field of that order, which would split it.", "The remaining notes are on the crystal's structure and ground state.", "In our tests on oxides, the gap in r²SCAN with a U missed measured ones by 0.5 eV on average, and was about as often too wide as too narrow.", "r²SCAN+U can choose the wrong magnetic order, or give one to a crystal that really has none."], "caution": "Some of these results are doubtful; see the notes after them.", "structure": {"cell": {"a": 4.54, "b": 2.977, "c": 13.651, "beta": 92.82}, "sites": [["V", "1a", 0, 0, 0], ["V", "1h", 0.5, 0.5, 0.5], ["V", "2m", 0.0229, 0, 0.6576], ["V", "2n", 0.4668, 0.5, 0.8437], ["O", "2m", 0.2946, 0, 0.4308], ["O", "2m", 0.2982, 0, 0.7656], ["O", "2m", 0.3001, 0, 0.1059], ["O", "2n", 0.2006, 0.5, 0.6003], ["O", "2n", 0.2072, 0.5, 0.9339], ["F", "2n", 0.1932, 0.5, 0.2691]], "relaxed_in": "r²SCAN+U (U = 1 eV on V)", "starting_structure": "a calculated one from the Alexandria database"}, "values": {"sites": {"V1": {"Vzz_1e21_V_per_m2": 5.67, "asymmetry": 0.92, "Vzz_axis": "at 85° to its shortest bond (to O)", "isotope": "51V", "quadrupole_coupling_size_MHz": 7.13, "highest_NQR_line_MHz": 1.39}, "V2": {"Vzz_1e21_V_per_m2": 6.8, "asymmetry": 0.15, "Vzz_axis": "at 55° to its shortest bond (to O)", "isotope": "51V", "quadrupole_coupling_size_MHz": 8.55, "highest_NQR_line_MHz": 1.83}, "V3": {"Vzz_1e21_V_per_m2": 0.108, "asymmetry": 0.45, "Vzz_axis": "towards a neighbouring O", "isotope": "51V", "quadrupole_coupling_size_MHz": 0.136, "highest_NQR_line_MHz": 0.028}, "V4": {"Vzz_1e21_V_per_m2": 11.8, "asymmetry": 0.12, "Vzz_axis": "towards a neighbouring O", "isotope": "51V", "quadrupole_coupling_size_MHz": 14.8, "highest_NQR_line_MHz": 3.17}, "O1": {"Vzz_1e21_V_per_m2": -2.23, "asymmetry": 0.52, "isotope": "17O", "quadrupole_coupling_size_MHz": 1.38, "highest_NQR_line_MHz": 0.396}, "O2": {"Vzz_1e21_V_per_m2": -2.66, "asymmetry": 0.2, "isotope": "17O", "quadrupole_coupling_size_MHz": 1.65, "highest_NQR_line_MHz": 0.49}, "O3": {"Vzz_1e21_V_per_m2": -1.8, "asymmetry": 0.06, "isotope": "17O", "quadrupole_coupling_size_MHz": 1.12, "highest_NQR_line_MHz": 0.335}, "O4": {"Vzz_1e21_V_per_m2": -2.39, "asymmetry": 0.18, "isotope": "17O", "quadrupole_coupling_size_MHz": 1.48, "highest_NQR_line_MHz": 0.442}, "O5": {"Vzz_1e21_V_per_m2": 2.37, "asymmetry": 0.87, "isotope": "17O", "quadrupole_coupling_size_MHz": 1.47, "highest_NQR_line_MHz": 0.397}, "F": {"Vzz_1e21_V_per_m2": -8.12, "asymmetry": 0.66}}}, "ground_state": {"method": "r²SCAN+U", "program": "dft", "energy_above_hull_meV_per_atom": 0, "magnetic_order": "ferromagnetic"}, "notes_on_the_results": {"notes": ["By Löwdin's projections, V1's d orbitals hold 3.23 electrons, and dxy + dx²−y² − (dxz + dyz)/2 − dz² is +0.21, with z along the axis of Vzz; V2's d orbitals hold 3.20 electrons, and dxy + dx²−y² − (dxz + dyz)/2 − dz² is +0.40, with z along the axis of Vzz; V4's d orbitals hold 3.15 electrons, and dxy + dx²−y² − (dxz + dyz)/2 − dz² is +0.55, with z along the axis of Vzz. These counts move charge from anions to cations, so they compare only between sites with like neighbours, and to about 0.03 electron. A positive imbalance makes Vzz more positive, but uneven p orbitals, which aren't counted, often outweigh it.", "Where the asymmetry is near 1, Vzz's sign and axis say little.", "The remaining notes are on the crystal's structure and ground state.", "The electrons with a U may settle in several states, and this is the lowest that a search found in this cell."]}, "run_times": {"this_property": ["r²SCAN+U single point with electric field gradients (18 atoms, 192 k-points, spin-polarised): 44 s on 16 vCPUs (Intel Xeon).", "r²SCAN+U single point (18 atoms, 192 k-points, spin-polarised): 27 s on 16 vCPUs (AMD EPYC).", "Together these used 19 vCPU-minutes."]}}